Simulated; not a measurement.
{"formula": "Ti6In2Si", "space_group": "P-62m", "property": "orbital make-up of the electronic states", "method": {"name": "r²SCAN, with Löwdin's projections of the states", "program": "our DFT code", "known_error": "In our tests on 61 crystals, our DFT code and VASP agreed within 0.05 eV on a centre and 1 point on a share nine times in ten, but another choice of orbitals often changes a share by 10 to 60% of itself, and typically moves a centre by 0.1 eV, or by 0.3 for an early metal's d and 0.7 for a metal's p."}, "notes": ["Our DFT code projects the states on free atoms' orbitals, made orthogonal by Löwdin's method, and our own script averages over energy, so counts and shares are approximate.", "A shell's centre is the mean energy of the middle 80% of its filled states, over all its element's atoms, and its marks are the means around their 10% and 90% points. Its count includes its share of the bonds, so a formally empty shell has one too.", "Energies are from the Fermi level, and states are counted down to −17 eV. A shell may have gaps between its marks, so its centre is a mean and needn't be a level. Weight in a distant band can pull a mark far out, and the centre too.", "Densities of states are of both spins, and are converged to about 5%, except beside narrow peaks and in dips. Those at the Fermi level are averaged over about 0.1 eV, so beside a steep edge they take in its tail.", "The rest of the states lies in shells that aren't named, such as most elements' outer s, or in no orbital, as between the atoms. Most metals' empty p shells aren't projected on, so their neighbours' counts and shares take in part of that weight.", "These states are calculated without spin–orbit coupling, which would split In 5p.", "The remaining notes are on the crystal's structure and ground state.", "r²SCAN can give a metal moments that are too large, or that the real one lacks, and can choose the wrong order."], "caution": "The crystal's structure or ground state is in some doubt; see the notes after the results.", "values": {"filled_shells": {"Ti 3d": {"electrons_per_atom": 2.9, "centre_eV": -1.23, "lower_mark_eV": -3.7, "upper_mark_eV": -0.3}, "In 5s": {"electrons_per_atom": 1.2, "centre_eV": -5.96, "lower_mark_eV": -7.5, "upper_mark_eV": -2.9}, "In 5p": {"electrons_per_atom": 2.7, "centre_eV": -2.23, "lower_mark_eV": -5.1, "upper_mark_eV": -0.8}, "Si 3p": {"electrons_per_atom": 3.2, "centre_eV": -3.11, "lower_mark_eV": -4.5, "upper_mark_eV": -1.3}}, "states_at_the_fermi_level_per_eV_per_atom": 0.68, "mean_states_per_eV_per_atom_in_ranges_from_the_fermi_level": {"−1.5 to 0 eV": 1.11, "−0.3 to 0 eV": 0.74, "0 to 0.3 eV": 0.62, "0 to 1.5 eV": 0.89}, "shares_at_the_fermi_level_percent": {"Ti 3d": 86, "In 5p": 6, "Si 3p": 1, "In 5s": 1, "the rest": 6}, "states_at_the_fermi_level_per_eV_per_atom_of_its_element": {"Ti 3d": 0.88, "In 5s": 0.023, "In 5p": 0.18, "Si 3p": 0.089}}, "structure": {"cell": {"a": 7.546, "c": 3.302}, "sites": [["Ti", "3f", 0.2529, 0, 0], ["Ti", "3g", 0.6383, 0, 0.5], ["In", "2c", "1/3", "2/3", 0], ["Si", "1b", 0, 0, 0.5]], "relaxed_in": "r²SCAN", "starting_structure": "a calculated one from the Alexandria database"}, "ground_state": {"method": "r²SCAN", "program": "our DFT code", "energy_above_hull_meV_per_atom": 44, "magnetic_order": "antiferromagnetic"}, "notes_on_the_results": {"notes": ["Within 1.5 eV of the Fermi level the density of states, per eV and atom and averaged over about 0.1 eV, is highest (1.75) at −0.70 eV. It stays above half of that from −1.23 to −0.38 eV. Within 1.5 eV of the Fermi level it is lowest (0.57) at +0.10 eV.", "The remaining notes are on the crystal's structure and ground state.", "In its magnetic order, a distortion strains the crystal by up to 0.3%, which is averaged out in the structure that is given."]}, "run_times": {"this_property": ["Our DFT code, r²SCAN single point with density of states (18 atoms, 6×6×6 k-mesh, 11×11×11 k-mesh for the density of states, spin-polarised): 3.1 min on 16 vCPUs (AMD EPYC)."]}}